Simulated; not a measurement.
{"formula": "V3O4F2", "space_group": "Pc", "property": "spontaneous polarisation and its reversal", "method": {"name": "r²SCAN+U (U = 1 eV on V), with a search for a non-polar structure from which the Berry phase could be followed, at 0 K", "program": "The DFT code, with our own scripts for that search", "known_error": "The error of these figures isn't known, since our tests against measurement counted no such run."}, "notes": ["References were sought only in the crystal's primitive cell. An antipolar order that needs a larger cell wasn't tried, and could lie far lower, even below the crystal.", "The remaining notes are on the crystal's structure and ground state.", "In our tests on oxides, the gap in r²SCAN with a U missed measured ones by 0.5 eV on average, and was about as often too wide as too narrow.", "r²SCAN+U can choose the wrong magnetic order, or give one to a crystal that really has none."], "caution": "Some of these results are doubtful; see the notes after them.", "values": {"spontaneous_polarisation_μC_per_cm2": null, "switching_barrier_upper_bound_meV_per_atom": null, "polar_well_depth_upper_bound_meV_per_atom": null, "ideal_switching_field_upper_bound_MV_per_cm": null}, "structure": {"cell": {"a": 4.561, "b": 4.582, "c": 10.239, "beta": 116.73}, "sites": [["V", "2a", 0, 0.2237, 0], ["V", "2a", 0.2332, 0.2706, 0.3145], ["V", "2a", 0.6183, 0.2533, 0.6597], ["O", "2a", 0.2418, 0.0589, 0.4894], ["O", "2a", 0.2997, 0.448, 0.1511], ["O", "2a", 0.9097, 0.0648, 0.1555], ["O", "2a", 0.9726, 0.4316, 0.8285], ["F", "2a", 0.5792, 0.0426, 0.8296], ["F", "2a", 0.6408, 0.4563, 0.484]], "relaxed_in": "r²SCAN+U (U = 1 eV on V)", "starting_structure": "a calculated one from the Materials Project"}, "ground_state": {"method": "r²SCAN+U", "program": "dft", "energy_above_hull_meV_per_atom": 7, "magnetic_order": "ferromagnetic"}, "notes_on_the_results": {"notes": ["Those differ slightly, which adds to the error of any difference between the runs, and can by itself fail a check.", "No polarisation or barrier is given. The reference is a non-polar structure halfway to the reversed crystal, but the electrons' state and its Berry phase couldn't be followed smoothly to it. Each atom is taken straight to a nearby place of its kind in the reversed copy, so routes on which a group turns far, and most on which layers slide, aren't tried.", "Relaxed with its symmetry held, the reference has space group P2/c, and came out 211 meV per atom above the crystal.", "With its own axes and origin, it has a = 4.619 Å, b = 4.905 Å, c = 9.828 Å and beta = 113.42°, with V at 2e (0, 0.1804, 0.25), V at 4g (0.2052, 0.2616, 0.5533), O at 4g (0.1227, 0.4173, 0.1431), O at 4g (0.1501, 0.0371, 0.9147), F at 2b (0.5, 0.5, 0) and F at 2f (0.5, 0.8886, 0.25).", "This reference did relax, but we give no depth for the polar well where a calculation on its route failed or is in doubt.", "With a U this crystal's electrons have several states, which weren't searched again in the reference. That could therefore lie lower, so its energy, the well's depth and the field aren't given as values. Where a reference slides back into the crystal, it is relaxed again from a symmetric filling of the orbitals, which can leave it tens of meV per atom too high.", "The remaining notes are on the crystal's structure and ground state.", "The crystal's structure is within 0.1 Å of space group P2_1/c.", "Another structure of this formula, one from the Materials Project in space group Pmn2_1, lies 5 meV per atom below the crystal.", "The gap depends on the magnetic order: on the k-points of the final runs in r²SCAN+U, an order with opposed spins at +10.7 meV per V has a gap about 0.4 eV wider than the given order's."]}, "run_times": {"this_property": ["r²SCAN+U relaxation, 2 runs (18 atoms, 100 k-points, spin-polarised): 23 s (2 steps) and 48 s (9 steps) on 16 vCPUs (AMD EPYC).", "r²SCAN+U single point (18 atoms, 180 k-points, spin-polarised): 39 s on 16 vCPUs (AMD EPYC).", "r²SCAN+U single point with band energies, 3 runs (18 atoms, 180 k-points, spin-polarised): from 25 s (bands at 10 k-points) to 51 s (bands at 193 k-points) on 16 vCPUs (AMD EPYC), summing to 1.8 min.", "r²SCAN+U single point with Berry-phase polarisation, 10 runs (18 atoms, 108 k-points, spin-polarised): 81 s to 2.7 min each on 16 vCPUs, summing to 20 min.", "r²SCAN+U single point with Berry-phase polarisation, 3 runs (18 atoms, 108 k-points, spin-polarised): 14 to 19 s each on 16 vCPUs (AMD EPYC), summing to 51 s.", "r²SCAN+U single point with Berry-phase polarisation, with its SCF unconverged (18 atoms, 108 k-points, spin-polarised): 98 s on 16 vCPUs (AMD EPYC).", "Together these used 6.9 vCPU-hours."]}}